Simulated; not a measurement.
{"formula": "Sc3Te4", "space_group": "Pbam", "property": "electric field gradients and quadrupole couplings", "method": {"name": "r²SCAN+rVV10", "program": "dft", "known_error": "In our tests on 74 crystals, 83 quadrupole couplings of various elements lay typically 10% from the measured ones, and within 25% four times in five, though small ones can be far off."}, "notes": ["The gradients are for atoms at rest. Vzz is the tensor's principal value of largest size. A coupling is the size of eQVzz/h, for the isotope's tabulated quadrupole moment Q (Stone, IAEA, INDC(NDS)-0833, 2021). A site's number counts its element's sites in the structure's order.", "Spin–orbit coupling is left out, which can move the gradients at and beside Te. In our tests it moved some heavy elements' by next to nothing, and Bi's in Bi₂Se₃ by over half."], "caution": "Some of these results are doubtful; see the notes after them.", "structure": {"cell": {"a": 6.763, "b": 14.269, "c": 4.129}, "sites": [["Sc", "2a", 0, 0, 0], ["Sc", "4h", 0.0137, 0.2471, 0.5], ["Te", "4g", 0.2337, 0.6626, 0], ["Te", "4h", 0.2444, 0.9162, 0.5]], "relaxed_in": "r²SCAN+rVV10", "starting_structure": "a guess, made by putting other elements into another crystal's structure, and relaxing or resizing it with learned potentials"}, "values": {"sites": {"Sc1": {"Vzz_1e21_V_per_m2": 1.43, "asymmetry": 0.67, "Vzz_axis": "towards a neighbouring Te", "isotope": "45Sc", "quadrupole_coupling_size_MHz": 7.59, "highest_NQR_line_MHz": 1.55}, "Sc2": {"Vzz_1e21_V_per_m2": -2.62, "asymmetry": 0.4, "Vzz_axis": "at 41° to its shortest bond (to Te)", "isotope": "45Sc", "quadrupole_coupling_size_MHz": 13.9, "highest_NQR_line_MHz": 2.94}, "Te1": {"Vzz_1e21_V_per_m2": -5.89, "asymmetry": 0.33}, "Te2": {"Vzz_1e21_V_per_m2": 4.29, "asymmetry": 0.85}}}, "ground_state": {"method": "r²SCAN+rVV10", "program": "dft", "energy_above_hull_meV_per_atom": 0, "magnetic_order": "none"}, "notes_on_the_results": {"notes": ["At Te1 and Te2, a coarser mesh of k-points may change the gradient by up to a quarter, or by 0.04 × 10²¹ V/m² where it is small.", "Where the asymmetry is near 1, Vzz's sign and axis say little."]}, "run_times": {"this_property": ["r²SCAN+rVV10 single point with electric field gradients, 2 runs (14 atoms): 15 s (240 k-points) and 33 s (462 k-points) on 16 vCPUs."]}}